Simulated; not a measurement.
{"material": "amorphous Al₀.₆Pr₀.₄O₁.₅ on 4H-SiC", "family": "amorphous insulators on GaN and silicon carbide", "design": {"channel": "4H-SiC", "host": "Al", "guest": "Pr", "share": 0.4, "nitrogen": 0}, "what": "one periodic stack of amorphous Al₀.₆Pr₀.₄O₁.₅ and 4H-SiC(0001), with two interfaces", "formula": "Al24Pr16C120H24O72Si120", "method": "Quenched from the melt with the learned potential PET-MAD, and partly relaxed in r²SCAN (our DFT code) with the channel's inner planes held. The barriers use this stack's line-up, HSE06 edges for the channel, and dielectric-dependent PBE0 edges for the vibrating glass. The channel is two mirrored halves, whose backs are capped with hydrogen and face each other across a gap.", "check_against_measurements": {"summary": "Barriers for holes were compared with 18 photoemission values from three groups, mostly of simple oxides on GaN. A change of insulator within one group's values was 0.63 eV off, against 1.03 eV for predicting no change, but among the metal oxides alone it was hardly better than predicting no change. Barriers for electrons failed the same check (1.6 eV off, no better than no change), and oxynitrides, the interface's own dipole and the other properties are unchecked.", "properties": {"barrier for holes": {"bar": "missed, with an error in a change of 0.63 eV, where 0.5 was allowed and predicting no change gives 1.03", "least_change_taken_as_resolved": "0.65 eV"}}, "failed": {"barrier for electrons": "an error in a change of 1.63 eV, against a bar of 0.50 and 1.60 for predicting no change"}}, "known_limit": "Against 12 measured cases on GaN and SiC, ten of this method's conduction edges were within about 0.8 eV, as often high as low. MgO's was about 3 eV too low, and that of an oxide of Al and Ti 1.5 eV too high. So a change in the barrier for electrons between insulators was no better than predicting none. Where our DFT code holds a lanthanide's 4f shell in the core, it uses pslibrary's PAW files with an added f projector. That projector was set by agreement with VASP, so a repeat in VASP isn't wholly independent.", "caveats": ["The learned potential treated Pr as La. DFT has Pr with its 4f shell in the core, so the edges leave out any 4f levels.", "By our own rule, a cell is partly crystallised if its cations' strongest Bragg peak is over half a perfect crystal's. Glassy ones have 0.15 to 0.4 of it, and some lie between.", "The hybrid's gaps of these glasses can miss those of real films by about 2 eV either way. Silica's is 9.9 eV against a measured 8.9 (Afanas'ev and Stesmans, 2000), and MgO's barriers on GaN are 2.3 eV for holes and 0.1 for electrons, against a measured 1.2 and 2.8 (Supardan and colleagues, 2019)."], "against_photoemission": "This very pair wasn't compared. In the check's Al₂O₃ on 4H-SiC, the insulator's conduction edge over the channel's valence edge is 0.82 eV below one group's measured value, and the barrier for holes is 0.71 eV above one group's measured value. This design may miss by another amount.", "quench_ps": 13.8, "partly_crystallised": false, "strongest_bragg_peak_of_the_cations": 0.182, "barriers_ev": {"electrons": 0.77, "holes": 2.27}, "r2scan_gap_at_one_k_point_ev": 2.976, "largest_force_left_ev_angstrom": 0.116, "structure_from_learned_potential": {"lattice_angstrom": [[9.228, 5.328, 0.0], [-9.228, 5.328, 0.0], [0.0, 0.0, 45.245]], "sites_fractional": [["Si", 0.0031, 0.5027, 0.6059], ["Si", 0.1724, 0.837, 0.6071], ["Si", 0.0054, 0.0033, 0.6036], ["Si", 0.1618, 0.331, 0.6053], ["Si", 0.3316, 0.6677, 0.6045], ["Si", 0.333, 0.1713, 0.6055], ["Si", 0.4976, 0.5016, 0.6052], ["Si", 0.661, 0.8301, 0.6051], ["Si", 0.5063, 0.0069, 0.6078], ["Si", 0.6614, 0.3369, 0.6058], ["Si", 0.8362, 0.6716, 0.6069], ["Si", 0.8331, 0.166, 0.6041], ["C", 0.1666, 0.6689, 0.5918], ["C", 0.3374, 0.0049, 0.5933], ["C", 0.1687, 0.1702, 0.5904], ["C", 0.3306, 0.4999, 0.5918], ["C", 0.4984, 0.8364, 0.592], ["C", 0.4976, 0.3361, 0.5912], ["C", 0.6666, 0.6665, 0.5919], ["C", 0.8318, 0.9973, 0.5918], ["C", 0.668, 0.1715, 0.592], ["C", 0.834, 0.502, 0.5933], ["C", 0.0038, 0.8344, 0.592], ["C", 0.9987, 0.3347, 0.5914], ["Si", 0.1664, 0.6672, 0.55], ["Si", 0.3341, 0.0007, 0.5508], ["Si", 0.1675, 0.1675, 0.5494], ["Si", 0.3328, 0.4996, 0.5499], ["Si", 0.4996, 0.8343, 0.5501], ["Si", 0.4994, 0.3337, 0.5497], ["Si", 0.6668, 0.6665, 0.5501], ["Si", 0.8327, 0.999, 0.5498], ["Si", 0.6665, 0.1675, 0.5502], ["Si", 0.8335, 0.5003, 0.5506], ["Si", 0.0008, 0.833, 0.5502], ["Si", 0.9997, 0.3338, 0.5498], ["C", 0.1667, 0.5, 0.5362], ["C", 0.3333, 0.8333, 0.5362], ["C", 0.1667, 1.0, 0.5362], ["C", 0.3333, 0.3333, 0.5362], ["C", 0.5, 0.6667, 0.5362], ["C", 0.5, 0.1667, 0.5362], ["C", 0.6667, 0.5, 0.5362], ["C", 0.8333, 0.8333, 0.5362], ["C", 0.6667, 1.0, 0.5362], ["C", 0.8333, 0.3333, 0.5362], ["C", 0.0, 0.6667, 0.5362], ["C", 0.0, 0.1667, 0.5362], ["Si", 0.1667, 0.5, 0.4944], ["Si", 0.3333, 0.8333, 0.4944], ["Si", 0.1667, 1.0, 0.4944], ["Si", 0.3333, 0.3333, 0.4944], ["Si", 0.5, 0.6667, 0.4944], ["Si", 0.5, 0.1667, 0.4944], ["Si", 0.6667, 0.5, 0.4944], ["Si", 0.8333, 0.8333, 0.4944], ["Si", 0.6667, 1.0, 0.4944], ["Si", 0.8333, 0.3333, 0.4944], ["Si", 0.0, 0.6667, 0.4944], ["Si", 0.0, 0.1667, 0.4944], ["C", 0.1667, 0.6667, 0.4804], ["C", 0.3333, 0.0, 0.4804], ["C", 0.1667, 0.1667, 0.4804], ["C", 0.3333, 0.5, 0.4804], ["C", 0.5, 0.8333, 0.4804], ["C", 0.5, 0.3333, 0.4804], ["C", 0.6667, 0.6667, 0.4804], ["C", 0.8333, 0.0, 0.4804], ["C", 0.6667, 0.1667, 0.4804], ["C", 0.8333, 0.5, 0.4804], ["C", 0.0, 0.8333, 0.4804], ["C", 0.0, 0.3333, 0.4804], ["Si", 0.1667, 0.6667, 0.4387], ["Si", 0.3333, 0.0, 0.4387], ["Si", 0.1667, 0.1667, 0.4387], ["Si", 0.3333, 0.5, 0.4387], ["Si", 0.5, 0.8333, 0.4387], ["Si", 0.5, 0.3333, 0.4387], ["Si", 0.6667, 0.6667, 0.4387], ["Si", 0.8333, 0.0, 0.4387], ["Si", 0.6667, 0.1667, 0.4387], ["Si", 0.8333, 0.5, 0.4387], ["Si", 0.0, 0.8333, 0.4387], ["Si", 0.0, 0.3333, 0.4387], ["C", 1.0, 0.5, 0.4249], ["C", 0.1667, 0.8333, 0.4249], ["C", 0.0, 0.0, 0.4249], ["C", 0.1667, 0.3333, 0.4249], ["C", 0.3333, 0.6667, 0.4249], ["C", 0.3333, 0.1667, 0.4249], ["C", 0.5, 0.5, 0.4249], ["C", 0.6667, 0.8333, 0.4249], ["C", 0.5, 1.0, 0.4249], ["C", 0.6667, 0.3333, 0.4249], ["C", 0.8333, 0.6667, 0.4249], ["C", 0.8333, 0.1667, 0.4249], ["Si", 1.0, 0.5, 0.3831], ["Si", 0.1667, 0.8333, 0.3831], ["Si", 0.0, 0.0, 0.3831], ["Si", 0.1667, 0.3333, 0.3831], ["Si", 0.3333, 0.6667, 0.3831], ["Si", 0.3333, 0.1667, 0.3831], ["Si", 0.5, 0.5, 0.3831], ["Si", 0.6667, 0.8333, 0.3831], ["Si", 0.5, 1.0, 0.3831], ["Si", 0.6667, 0.3333, 0.3831], ["Si", 0.8333, 0.6667, 0.3831], ["Si", 0.8333, 0.1667, 0.3831], ["C", 0.1667, 0.6667, 0.3691], ["C", 0.3333, 0.0, 0.3691], ["C", 0.1667, 0.1667, 0.3691], ["C", 0.3333, 0.5, 0.3691], ["C", 0.5, 0.8333, 0.3691], ["C", 0.5, 0.3333, 0.3691], ["C", 0.6667, 0.6667, 0.3691], ["C", 0.8333, 0.0, 0.3691], ["C", 0.6667, 0.1667, 0.3691], ["C", 0.8333, 0.5, 0.3691], ["C", 0.0, 0.8333, 0.3691], ["C", 0.0, 0.3333, 0.3691], ["H", 0.1667, 0.6667, 0.3455], ["H", 0.3333, 0.0, 0.3455], ["H", 0.1667, 0.1667, 0.3455], ["H", 0.3333, 0.5, 0.3455], ["H", 0.5, 0.8333, 0.3455], ["H", 0.5, 0.3333, 0.3455], ["H", 0.6667, 0.6667, 0.3455], ["H", 0.8333, 0.0, 0.3455], ["H", 0.6667, 0.1667, 0.3455], ["H", 0.8333, 0.5, 0.3455], ["H", 0.0, 0.8333, 0.3455], ["H", 0.0, 0.3333, 0.3455], ["Si", 0.9998, 0.5029, 0.0014], ["Si", 0.1672, 0.8367, 0.0011], ["Si", 0.0013, 0.0081, 0.0002], ["Si", 0.1646, 0.3331, 0.9978], ["Si", 0.3318, 0.6681, 0.9981], ["Si", 0.3371, 0.1724, 0.0029], ["Si", 0.5003, 0.5028, 0.9985], ["Si", 0.6703, 0.8359, 0.9994], ["Si", 0.4983, 0.9998, 0.9999], ["Si", 0.6672, 0.3347, 0.9998], ["Si", 0.8328, 0.6699, 0.0011], ["Si", 0.8311, 0.1659, 0.9982], ["C", 0.1674, 0.6693, 0.0138], ["C", 0.3341, 0.0019, 0.0149], ["C", 0.1684, 0.1715, 0.0141], ["C", 0.3312, 0.5005, 0.0121], ["C", 0.5, 0.8336, 0.0128], ["C", 0.5038, 0.3389, 0.0142], ["C", 0.666, 0.668, 0.0136], ["C", 0.8336, 0.0032, 0.014], ["C", 0.6659, 0.1669, 0.0127], ["C", 0.8326, 0.502, 0.0145], ["C", 0.0001, 0.8379, 0.0134], ["C", 0.999, 0.3335, 0.0127], ["Si", 0.1673, 0.6671, 0.0557], ["Si", 0.3336, 0.0001, 0.0563], ["Si", 0.1667, 0.168, 0.0558], ["Si", 0.3326, 0.4999, 0.0548], ["Si", 0.4999, 0.8331, 0.0551], ["Si", 0.5012, 0.335, 0.0558], ["Si", 0.6661, 0.6667, 0.0555], ["Si", 0.8332, 0.0007, 0.0556], ["Si", 0.6667, 0.1666, 0.0553], ["Si", 0.8328, 0.5001, 0.056], ["Si", 0.9999, 0.8343, 0.0557], ["Si", 1.0, 0.3329, 0.0552], ["C", 0.1667, 0.5, 0.0694], ["C", 0.3333, 0.8333, 0.0694], ["C", 0.1667, 1.0, 0.0694], ["C", 0.3333, 0.3333, 0.0694], ["C", 0.5, 0.6667, 0.0694], ["C", 0.5, 0.1667, 0.0694], ["C", 0.6667, 0.5, 0.0694], ["C", 0.8333, 0.8333, 0.0694], ["C", 0.6667, 1.0, 0.0694], ["C", 0.8333, 0.3333, 0.0694], ["C", 0.0, 0.6667, 0.0694], ["C", 0.0, 0.1667, 0.0694], ["Si", 0.1667, 0.5, 0.1113], ["Si", 0.3333, 0.8333, 0.1113], ["Si", 0.1667, 1.0, 0.1113], ["Si", 0.3333, 0.3333, 0.1113], ["Si", 0.5, 0.6667, 0.1113], ["Si", 0.5, 0.1667, 0.1113], ["Si", 0.6667, 0.5, 0.1113], ["Si", 0.8333, 0.8333, 0.1113], ["Si", 0.6667, 1.0, 0.1113], ["Si", 0.8333, 0.3333, 0.1113], ["Si", 0.0, 0.6667, 0.1113], ["Si", 0.0, 0.1667, 0.1113], ["C", 0.1667, 0.6667, 0.1252], ["C", 0.3333, 0.0, 0.1252], ["C", 0.1667, 0.1667, 0.1252], ["C", 0.3333, 0.5, 0.1252], ["C", 0.5, 0.8333, 0.1252], ["C", 0.5, 0.3333, 0.1252], ["C", 0.6667, 0.6667, 0.1252], ["C", 0.8333, 0.0, 0.1252], ["C", 0.6667, 0.1667, 0.1252], ["C", 0.8333, 0.5, 0.1252], ["C", 0.0, 0.8333, 0.1252], ["C", 0.0, 0.3333, 0.1252], ["Si", 0.1667, 0.6667, 0.167], ["Si", 0.3333, 0.0, 0.167], ["Si", 0.1667, 0.1667, 0.167], ["Si", 0.3333, 0.5, 0.167], ["Si", 0.5, 0.8333, 0.167], ["Si", 0.5, 0.3333, 0.167], ["Si", 0.6667, 0.6667, 0.167], ["Si", 0.8333, 0.0, 0.167], ["Si", 0.6667, 0.1667, 0.167], ["Si", 0.8333, 0.5, 0.167], ["Si", 0.0, 0.8333, 0.167], ["Si", 0.0, 0.3333, 0.167], ["C", 1.0, 0.5, 0.1807], ["C", 0.1667, 0.8333, 0.1807], ["C", 0.0, 0.0, 0.1807], ["C", 0.1667, 0.3333, 0.1807], ["C", 0.3333, 0.6667, 0.1807], ["C", 0.3333, 0.1667, 0.1807], ["C", 0.5, 0.5, 0.1807], ["C", 0.6667, 0.8333, 0.1807], ["C", 0.5, 1.0, 0.1807], ["C", 0.6667, 0.3333, 0.1807], ["C", 0.8333, 0.6667, 0.1807], ["C", 0.8333, 0.1667, 0.1807], ["Si", 1.0, 0.5, 0.2226], ["Si", 0.1667, 0.8333, 0.2226], ["Si", 0.0, 0.0, 0.2226], ["Si", 0.1667, 0.3333, 0.2226], ["Si", 0.3333, 0.6667, 0.2226], ["Si", 0.3333, 0.1667, 0.2226], ["Si", 0.5, 0.5, 0.2226], ["Si", 0.6667, 0.8333, 0.2226], ["Si", 0.5, 1.0, 0.2226], ["Si", 0.6667, 0.3333, 0.2226], ["Si", 0.8333, 0.6667, 0.2226], ["Si", 0.8333, 0.1667, 0.2226], ["C", 0.1667, 0.6667, 0.2365], ["C", 0.3333, 0.0, 0.2365], ["C", 0.1667, 0.1667, 0.2365], ["C", 0.3333, 0.5, 0.2365], ["C", 0.5, 0.8333, 0.2365], ["C", 0.5, 0.3333, 0.2365], ["C", 0.6667, 0.6667, 0.2365], ["C", 0.8333, 0.0, 0.2365], ["C", 0.6667, 0.1667, 0.2365], ["C", 0.8333, 0.5, 0.2365], ["C", 0.0, 0.8333, 0.2365], ["C", 0.0, 0.3333, 0.2365], ["H", 0.1667, 0.6667, 0.2602], ["H", 0.3333, 0.0, 0.2602], ["H", 0.1667, 0.1667, 0.2602], ["H", 0.3333, 0.5, 0.2602], ["H", 0.5, 0.8333, 0.2602], ["H", 0.5, 0.3333, 0.2602], ["H", 0.6667, 0.6667, 0.2602], ["H", 0.8333, 0.0, 0.2602], ["H", 0.6667, 0.1667, 0.2602], ["H", 0.8333, 0.5, 0.2602], ["H", 0.0, 0.8333, 0.2602], ["H", 0.0, 0.3333, 0.2602], ["Pr", 0.9306, 0.6228, 0.8637], ["Pr", 0.6519, 0.6248, 0.8067], ["O", 0.6341, 0.344, 0.6414], ["O", 0.8853, 0.4968, 0.7331], ["Pr", 0.7268, 0.2309, 0.9116], ["O", 0.4876, 0.5019, 0.6423], ["O", 0.5986, 0.3659, 0.7951], ["O", 0.3825, 0.3723, 0.8631], ["Al", 0.9808, 0.1684, 0.9404], ["Al", 0.496, 0.6647, 0.6632], ["Pr", 0.3359, 0.2173, 0.8112], ["O", 0.5259, 0.6749, 0.8461], ["Pr", 0.9764, 0.3307, 0.7442], ["Al", 0.3809, 0.4237, 0.7583], ["Al", 0.2265, 0.5136, 0.8056], ["O", 0.1446, 0.7381, 0.8936], ["O", 0.3622, 0.4639, 0.7952], ["O", 0.1792, 0.8544, 0.9647], ["Pr", 0.3651, 0.8268, 0.7389], ["O", 0.3748, 0.954, 0.7014], ["O", 0.0974, 0.4334, 0.6897], ["O", 0.6791, 0.8368, 0.9637], ["O", 0.6846, 0.3463, 0.9632], ["O", 0.3612, 0.5667, 0.9018], ["Al", 0.6837, 0.0956, 0.6676], ["O", 0.8685, 0.508, 0.9132], ["O", 0.1063, 0.6993, 0.6931], ["O", 0.956, 0.0442, 0.9103], ["O", 0.6467, 0.0801, 0.7489], ["O", 0.4812, 0.9971, 0.9632], ["O", 0.9892, 0.5113, 0.9652], ["O", 0.0573, 0.3714, 0.7924], ["Al", 0.3155, 0.8484, 0.8116], ["O", 0.1365, 0.3091, 0.6412], ["O", 0.0235, 0.042, 0.8462], ["O", 0.3127, 0.3229, 0.6857], ["O", 0.5345, 0.025, 0.6434], ["O", 0.1411, 0.0002, 0.688], ["O", 0.5052, 0.2047, 0.8457], ["Al", 0.219, 0.8941, 0.68], ["O", 0.4285, 0.9837, 0.7855], ["Pr", 0.1119, 0.0432, 0.7406], ["Al", 0.6782, 0.3163, 0.8264], ["Al", 0.9775, 0.2757, 0.6675], ["O", 0.0143, 0.1519, 0.6866], ["O", 0.2577, 0.0394, 0.9182], ["O", 0.635, 0.809, 0.7423], ["Pr", 0.0004, 0.8582, 0.9291], ["O", 0.9776, 0.2976, 0.9129], ["O", 0.1374, 0.8265, 0.7467], ["Pr", 0.5221, 0.8023, 0.9291], ["Pr", 0.1327, 0.5411, 0.9221], ["O", 0.7443, 0.9765, 0.8635], ["O", 0.1932, 0.8978, 0.8285], ["Al", 0.5368, 0.358, 0.8683], ["O", 0.3554, 0.6313, 0.6916], ["O", 0.7324, 0.2093, 0.8043], ["O", 0.5668, 0.5267, 0.7492], ["Al", 0.041, 0.9242, 0.82], ["Pr", 0.8155, 0.4907, 0.6767], ["Al", 0.2633, 0.4431, 0.7004], ["Pr", 0.3636, 0.3361, 0.9278], ["O", 0.2624, 0.6843, 0.7931], ["O", 0.6949, 0.9777, 0.693], ["O", 0.3307, 0.1901, 0.6423], ["O", 0.2034, 0.4814, 0.8441], ["O", 0.5799, 0.3585, 0.6961], ["O", 0.8422, 0.6811, 0.6428], ["Al", 0.591, 0.8642, 0.8412], ["O", 0.3498, 0.1729, 0.9668], ["O", 0.8383, 0.6643, 0.9643], ["O", 0.0285, 0.0176, 0.6389], ["O", 0.81, 0.2658, 0.6852], ["O", 0.64, 0.8112, 0.6412], ["O", 0.5486, 0.3138, 0.9042], ["Al", 0.1626, 0.1594, 0.6652], ["O", 0.1151, 0.0486, 0.7909], ["O", 0.0194, 0.5059, 0.6427], ["O", 0.8349, 0.1554, 0.6405], ["Al", 0.3322, 0.0141, 0.9507], ["O", 0.8595, 0.7381, 0.7205], ["Pr", 0.8532, 0.8822, 0.6746], ["O", 0.1924, 0.8345, 0.6429], ["Al", 0.1794, 0.6057, 0.6688], ["O", 0.8222, 0.3488, 0.854], ["O", 0.0042, 0.0281, 0.9642], ["O", 0.833, 0.1609, 0.9617], ["Al", 0.994, 0.687, 0.7281], ["O", 0.6803, 0.4858, 0.8464], ["Al", 0.4722, 0.3439, 0.6646], ["Pr", 0.3383, 0.9701, 0.8771], ["O", 0.8904, 0.7515, 0.8172], ["O", 0.8807, 0.793, 0.8833], ["Al", 0.3675, 0.5321, 0.8637], ["O", 0.9102, 0.0881, 0.7431], ["O", 0.4955, 0.498, 0.9625], ["O", 0.6212, 0.6617, 0.6889], ["O", 0.4298, 0.872, 0.842], ["Al", 0.832, 0.5081, 0.9504], ["Al", 0.6181, 0.0408, 0.7881], ["Al", 0.7289, 0.99, 0.7315], ["O", 0.242, 0.4263, 0.7386], ["Al", 0.6649, 0.6778, 0.7262], ["O", 0.6534, 0.9129, 0.8046], ["Al", 0.8943, 0.9613, 0.8754], ["Pr", 0.5939, 0.2974, 0.7441], ["O", 0.3518, 0.2449, 0.7571], ["Pr", 0.9383, 0.2353, 0.8349], ["O", 0.1506, 0.3172, 0.9605], ["O", 0.5301, 0.9955, 0.9045], ["O", 0.3302, 0.6584, 0.6411], ["O", 0.3245, 0.6693, 0.9618]]}, "structure_after_r2scan": {"lattice_angstrom": [[9.228, 5.328, 0.0], [-9.228, 5.328, 0.0], [0.0, 0.0, 45.245]], "sites_fractional": [["Si", 0.002, 0.4983, 0.6059], ["Si", 0.1723, 0.8338, 0.6078], ["Si", 0.0046, 0.0011, 0.6043], ["Si", 0.1628, 0.3288, 0.6051], ["Si", 0.332, 0.665, 0.605], ["Si", 0.3325, 0.1677, 0.6056], ["Si", 0.498, 0.499, 0.6053], ["Si", 0.6623, 0.8279, 0.6056], ["Si", 0.5071, 0.0042, 0.6083], ["Si", 0.6614, 0.3343, 0.6058], ["Si", 0.8368, 0.6694, 0.6076], ["Si", 0.8332, 0.1636, 0.6038], ["C", 0.1664, 0.6661, 0.5922], ["C", 0.3373, 0.0017, 0.5938], ["C", 0.1683, 0.1672, 0.5906], ["C", 0.3314, 0.4981, 0.5919], ["C", 0.4989, 0.8339, 0.5924], ["C", 0.4972, 0.3333, 0.5913], ["C", 0.6673, 0.6644, 0.5922], ["C", 0.8318, 0.9953, 0.5918], ["C", 0.668, 0.1694, 0.5921], ["C", 0.8342, 0.5, 0.5935], ["C", 0.0041, 0.8329, 0.5926], ["C", 0.999, 0.3321, 0.5913], ["Si", 0.1664, 0.6667, 0.5503], ["Si", 0.3341, 0.0002, 0.551], ["Si", 0.1674, 0.1669, 0.5496], ["Si", 0.3329, 0.4993, 0.5501], ["Si", 0.4997, 0.8338, 0.5504], ["Si", 0.4992, 0.3333, 0.5499], ["Si", 0.667, 0.6661, 0.5504], ["Si", 0.8326, 0.9984, 0.55], ["Si", 0.6665, 0.1671, 0.5503], ["Si", 0.8335, 0.5, 0.5508], ["Si", 0.0009, 0.8328, 0.5506], ["Si", 0.9998, 0.3333, 0.5498], ["C", 0.1667, 0.5, 0.5362], ["C", 0.3333, 0.8333, 0.5362], ["C", 0.1667, 1.0, 0.5362], ["C", 0.3333, 0.3333, 0.5362], ["C", 0.5, 0.6667, 0.5362], ["C", 0.5, 0.1667, 0.5362], ["C", 0.6667, 0.5, 0.5362], ["C", 0.8333, 0.8333, 0.5362], ["C", 0.6667, 1.0, 0.5362], ["C", 0.8333, 0.3333, 0.5362], ["C", 0.0, 0.6667, 0.5362], ["C", 0.0, 0.1667, 0.5362], ["Si", 0.1667, 0.5, 0.4944], ["Si", 0.3333, 0.8333, 0.4944], ["Si", 0.1667, 1.0, 0.4944], ["Si", 0.3333, 0.3333, 0.4944], ["Si", 0.5, 0.6667, 0.4944], ["Si", 0.5, 0.1667, 0.4944], ["Si", 0.6667, 0.5, 0.4944], ["Si", 0.8333, 0.8333, 0.4944], ["Si", 0.6667, 1.0, 0.4944], ["Si", 0.8333, 0.3333, 0.4944], ["Si", 0.0, 0.6667, 0.4944], ["Si", 0.0, 0.1667, 0.4944], ["C", 0.1667, 0.6667, 0.4804], ["C", 0.3333, 0.0, 0.4804], ["C", 0.1667, 0.1667, 0.4804], ["C", 0.3333, 0.5, 0.4804], ["C", 0.5, 0.8333, 0.4804], ["C", 0.5, 0.3333, 0.4804], ["C", 0.6667, 0.6667, 0.4804], ["C", 0.8333, 0.0, 0.4804], ["C", 0.6667, 0.1667, 0.4804], ["C", 0.8333, 0.5, 0.4804], ["C", 0.0, 0.8333, 0.4804], ["C", 0.0, 0.3333, 0.4804], ["Si", 0.1667, 0.6667, 0.4387], ["Si", 0.3333, 0.0, 0.4387], ["Si", 0.1667, 0.1667, 0.4387], ["Si", 0.3333, 0.5, 0.4387], ["Si", 0.5, 0.8333, 0.4387], ["Si", 0.5, 0.3333, 0.4387], ["Si", 0.6667, 0.6667, 0.4387], ["Si", 0.8333, 0.0, 0.4387], ["Si", 0.6667, 0.1667, 0.4387], ["Si", 0.8333, 0.5, 0.4387], ["Si", 0.0, 0.8333, 0.4387], ["Si", 0.0, 0.3333, 0.4387], ["C", 1.0, 0.5, 0.4249], ["C", 0.1667, 0.8333, 0.4249], ["C", 0.0, 0.0, 0.4249], ["C", 0.1667, 0.3333, 0.4249], ["C", 0.3333, 0.6667, 0.4249], ["C", 0.3333, 0.1667, 0.4249], ["C", 0.5, 0.5, 0.4249], ["C", 0.6667, 0.8333, 0.4249], ["C", 0.5, 1.0, 0.4249], ["C", 0.6667, 0.3333, 0.4249], ["C", 0.8333, 0.6667, 0.4249], ["C", 0.8333, 0.1667, 0.4249], ["Si", 1.0, 0.5, 0.3831], ["Si", 0.1667, 0.8333, 0.3831], ["Si", 0.0, 0.0, 0.3831], ["Si", 0.1667, 0.3333, 0.3831], ["Si", 0.3333, 0.6667, 0.3831], ["Si", 0.3333, 0.1667, 0.3831], ["Si", 0.5, 0.5, 0.3831], ["Si", 0.6667, 0.8333, 0.3831], ["Si", 0.5, 1.0, 0.3831], ["Si", 0.6667, 0.3333, 0.3831], ["Si", 0.8333, 0.6667, 0.3831], ["Si", 0.8333, 0.1667, 0.3831], ["C", 0.1667, 0.6667, 0.3691], ["C", 0.3333, 0.0, 0.3691], ["C", 0.1667, 0.1667, 0.3691], ["C", 0.3333, 0.5, 0.3691], ["C", 0.5, 0.8333, 0.3691], ["C", 0.5, 0.3333, 0.3691], ["C", 0.6667, 0.6667, 0.3691], ["C", 0.8333, 0.0, 0.3691], ["C", 0.6667, 0.1667, 0.3691], ["C", 0.8333, 0.5, 0.3691], ["C", 0.0, 0.8333, 0.3691], ["C", 0.0, 0.3333, 0.3691], ["H", 0.1667, 0.6667, 0.3455], ["H", 0.3333, 0.0, 0.3455], ["H", 0.1667, 0.1667, 0.3455], ["H", 0.3333, 0.5, 0.3455], ["H", 0.5, 0.8333, 0.3455], ["H", 0.5, 0.3333, 0.3455], ["H", 0.6667, 0.6667, 0.3455], ["H", 0.8333, 0.0, 0.3455], ["H", 0.6667, 0.1667, 0.3455], ["H", 0.8333, 0.5, 0.3455], ["H", 0.0, 0.8333, 0.3455], ["H", 0.0, 0.3333, 0.3455], ["Si", 0.9991, 0.5005, 0.0015], ["Si", 0.1674, 0.8341, 0.0013], ["Si", 0.9994, 0.0032, 0.0004], ["Si", 0.1631, 0.3295, 0.9974], ["Si", 0.3303, 0.6655, 0.9976], ["Si", 0.3343, 0.1685, 0.0024], ["Si", 0.4982, 0.4995, 0.9973], ["Si", 0.6684, 0.8337, 0.9989], ["Si", 0.5001, 0.0017, 0.0], ["Si", 0.6671, 0.3328, 0.0007], ["Si", 0.8324, 0.6676, 0.0007], ["Si", 0.8311, 0.1628, 0.9997], ["C", 0.1669, 0.6669, 0.0138], ["C", 0.3338, 0.0004, 0.015], ["C", 0.1668, 0.1685, 0.014], ["C", 0.3304, 0.4983, 0.0116], ["C", 0.4988, 0.8327, 0.0123], ["C", 0.5017, 0.3359, 0.0137], ["C", 0.6647, 0.6653, 0.013], ["C", 0.8323, 0.9993, 0.0144], ["C", 0.6668, 0.1663, 0.0136], ["C", 0.8324, 0.5006, 0.0147], ["C", 0.9996, 0.8348, 0.0135], ["C", 0.9991, 0.332, 0.0129], ["Si", 0.1673, 0.6667, 0.0556], ["Si", 0.3336, 0.9998, 0.0561], ["Si", 0.1665, 0.1675, 0.0556], ["Si", 0.3325, 0.4993, 0.0544], ["Si", 0.4995, 0.8329, 0.0548], ["Si", 0.5007, 0.3345, 0.0555], ["Si", 0.6658, 0.666, 0.055], ["Si", 0.8328, 0.9996, 0.0556], ["Si", 0.6667, 0.1663, 0.0556], ["Si", 0.8328, 0.5, 0.056], ["Si", 0.9997, 0.8337, 0.0556], ["Si", 0.0003, 0.3328, 0.0552], ["C", 0.1667, 0.5, 0.0694], ["C", 0.3333, 0.8333, 0.0694], ["C", 0.1667, 1.0, 0.0694], ["C", 0.3333, 0.3333, 0.0694], ["C", 0.5, 0.6667, 0.0694], ["C", 0.5, 0.1667, 0.0694], ["C", 0.6667, 0.5, 0.0694], ["C", 0.8333, 0.8333, 0.0694], ["C", 0.6667, 1.0, 0.0694], ["C", 0.8333, 0.3333, 0.0694], ["C", 0.0, 0.6667, 0.0694], ["C", 0.0, 0.1667, 0.0694], ["Si", 0.1667, 0.5, 0.1113], ["Si", 0.3333, 0.8333, 0.1113], ["Si", 0.1667, 1.0, 0.1113], ["Si", 0.3333, 0.3333, 0.1113], ["Si", 0.5, 0.6667, 0.1113], ["Si", 0.5, 0.1667, 0.1113], ["Si", 0.6667, 0.5, 0.1113], ["Si", 0.8333, 0.8333, 0.1113], ["Si", 0.6667, 1.0, 0.1113], ["Si", 0.8333, 0.3333, 0.1113], ["Si", 0.0, 0.6667, 0.1113], ["Si", 0.0, 0.1667, 0.1113], ["C", 0.1667, 0.6667, 0.1252], ["C", 0.3333, 0.0, 0.1252], ["C", 0.1667, 0.1667, 0.1252], ["C", 0.3333, 0.5, 0.1252], ["C", 0.5, 0.8333, 0.1252], ["C", 0.5, 0.3333, 0.1252], ["C", 0.6667, 0.6667, 0.1252], ["C", 0.8333, 0.0, 0.1252], ["C", 0.6667, 0.1667, 0.1252], ["C", 0.8333, 0.5, 0.1252], ["C", 0.0, 0.8333, 0.1252], ["C", 0.0, 0.3333, 0.1252], ["Si", 0.1667, 0.6667, 0.167], ["Si", 0.3333, 0.0, 0.167], ["Si", 0.1667, 0.1667, 0.167], ["Si", 0.3333, 0.5, 0.167], ["Si", 0.5, 0.8333, 0.167], ["Si", 0.5, 0.3333, 0.167], ["Si", 0.6667, 0.6667, 0.167], ["Si", 0.8333, 0.0, 0.167], ["Si", 0.6667, 0.1667, 0.167], ["Si", 0.8333, 0.5, 0.167], ["Si", 0.0, 0.8333, 0.167], ["Si", 0.0, 0.3333, 0.167], ["C", 1.0, 0.5, 0.1807], ["C", 0.1667, 0.8333, 0.1807], ["C", 0.0, 0.0, 0.1807], ["C", 0.1667, 0.3333, 0.1807], ["C", 0.3333, 0.6667, 0.1807], ["C", 0.3333, 0.1667, 0.1807], ["C", 0.5, 0.5, 0.1807], ["C", 0.6667, 0.8333, 0.1807], ["C", 0.5, 1.0, 0.1807], ["C", 0.6667, 0.3333, 0.1807], ["C", 0.8333, 0.6667, 0.1807], ["C", 0.8333, 0.1667, 0.1807], ["Si", 1.0, 0.5, 0.2226], ["Si", 0.1667, 0.8333, 0.2226], ["Si", 0.0, 0.0, 0.2226], ["Si", 0.1667, 0.3333, 0.2226], ["Si", 0.3333, 0.6667, 0.2226], ["Si", 0.3333, 0.1667, 0.2226], ["Si", 0.5, 0.5, 0.2226], ["Si", 0.6667, 0.8333, 0.2226], ["Si", 0.5, 1.0, 0.2226], ["Si", 0.6667, 0.3333, 0.2226], ["Si", 0.8333, 0.6667, 0.2226], ["Si", 0.8333, 0.1667, 0.2226], ["C", 0.1667, 0.6667, 0.2365], ["C", 0.3333, 0.0, 0.2365], ["C", 0.1667, 0.1667, 0.2365], ["C", 0.3333, 0.5, 0.2365], ["C", 0.5, 0.8333, 0.2365], ["C", 0.5, 0.3333, 0.2365], ["C", 0.6667, 0.6667, 0.2365], ["C", 0.8333, 0.0, 0.2365], ["C", 0.6667, 0.1667, 0.2365], ["C", 0.8333, 0.5, 0.2365], ["C", 0.0, 0.8333, 0.2365], ["C", 0.0, 0.3333, 0.2365], ["H", 0.1667, 0.6667, 0.2602], ["H", 0.3333, 0.0, 0.2602], ["H", 0.1667, 0.1667, 0.2602], ["H", 0.3333, 0.5, 0.2602], ["H", 0.5, 0.8333, 0.2602], ["H", 0.5, 0.3333, 0.2602], ["H", 0.6667, 0.6667, 0.2602], ["H", 0.8333, 0.0, 0.2602], ["H", 0.6667, 0.1667, 0.2602], ["H", 0.8333, 0.5, 0.2602], ["H", 0.0, 0.8333, 0.2602], ["H", 0.0, 0.3333, 0.2602], ["Pr", 0.9209, 0.5998, 0.864], ["Pr", 0.6509, 0.5988, 0.8083], ["O", 0.6351, 0.3409, 0.6416], ["O", 0.8779, 0.4664, 0.7332], ["Pr", 0.699, 0.1921, 0.9223], ["O", 0.488, 0.4972, 0.6425], ["O", 0.6062, 0.3374, 0.7952], ["O", 0.3753, 0.3372, 0.8636], ["Al", 0.974, 0.1523, 0.9406], ["Al", 0.502, 0.6611, 0.6634], ["Pr", 0.342, 0.1987, 0.812], ["O", 0.5213, 0.6431, 0.848], ["Pr", 0.9741, 0.2862, 0.7389], ["Al", 0.384, 0.3978, 0.7575], ["Al", 0.2164, 0.4724, 0.8029], ["O", 0.1446, 0.7111, 0.8929], ["O", 0.3605, 0.4292, 0.795], ["O", 0.1818, 0.8503, 0.965], ["Pr", 0.3497, 0.7791, 0.7382], ["O", 0.3624, 0.9377, 0.7047], ["O", 0.1039, 0.4314, 0.6898], ["O", 0.6738, 0.8334, 0.9632], ["O", 0.6856, 0.342, 0.9641], ["O", 0.3395, 0.5218, 0.9014], ["Al", 0.6885, 0.0894, 0.6677], ["O", 0.8655, 0.4912, 0.9133], ["O", 0.1006, 0.6852, 0.6934], ["O", 0.9666, 0.0363, 0.91], ["O", 0.6912, 0.0862, 0.7516], ["O", 0.4925, 0.0153, 0.9634], ["O", 0.9876, 0.5061, 0.9653], ["O", 0.0498, 0.3283, 0.7889], ["Al", 0.3176, 0.8143, 0.81], ["O", 0.1394, 0.3077, 0.6411], ["O", 0.0343, 0.0166, 0.8478], ["O", 0.3157, 0.3156, 0.6856], ["O", 0.537, 0.0211, 0.644], ["O", 0.1347, 0.9893, 0.6883], ["O", 0.5052, 0.1772, 0.8471], ["Al", 0.2154, 0.8838, 0.6809], ["O", 0.4347, 0.9359, 0.7817], ["Pr", 0.1258, 0.0111, 0.7426], ["Al", 0.6794, 0.2862, 0.8265], ["Al", 0.9821, 0.2785, 0.666], ["O", 0.0179, 0.158, 0.6869], ["O", 0.2617, 0.0234, 0.9167], ["O", 0.6162, 0.7854, 0.7409], ["Pr", 0.0073, 0.8529, 0.9292], ["O", 0.9508, 0.2705, 0.9143], ["O", 0.1267, 0.7889, 0.7494], ["Pr", 0.5109, 0.7504, 0.9278], ["Pr", 0.1157, 0.5128, 0.922], ["O", 0.751, 0.9532, 0.8614], ["O", 0.202, 0.8717, 0.8278], ["Al", 0.5333, 0.3277, 0.8696], ["O", 0.3623, 0.6266, 0.6924], ["O", 0.7127, 0.1499, 0.8109], ["O", 0.5725, 0.5097, 0.7506], ["Al", 0.0482, 0.8996, 0.821], ["Pr", 0.8144, 0.4841, 0.6769], ["Al", 0.2685, 0.4371, 0.7001], ["Pr", 0.356, 0.3163, 0.9266], ["O", 0.2578, 0.6467, 0.7918], ["O", 0.6981, 0.9697, 0.693], ["O", 0.3297, 0.184, 0.6424], ["O", 0.1964, 0.4404, 0.8417], ["O", 0.5812, 0.3501, 0.6962], ["O", 0.8446, 0.6776, 0.6437], ["Al", 0.5936, 0.8338, 0.8408], ["O", 0.3393, 0.1628, 0.9662], ["O", 0.8408, 0.6607, 0.9638], ["O", 0.024, 0.0151, 0.6398], ["O", 0.8133, 0.2593, 0.6858], ["O", 0.6452, 0.8094, 0.6419], ["O", 0.5452, 0.291, 0.9062], ["Al", 0.1621, 0.1552, 0.6656], ["O", 0.123, 0.027, 0.7926], ["O", 0.0156, 0.493, 0.643], ["O", 0.8369, 0.1557, 0.6403], ["Al", 0.3325, 0.0077, 0.9502], ["O", 0.8544, 0.7114, 0.7202], ["Pr", 0.8583, 0.8769, 0.6766], ["O", 0.1923, 0.8267, 0.6436], ["Al", 0.178, 0.5997, 0.6682], ["O", 0.8466, 0.358, 0.8473], ["O", 0.9991, 0.0168, 0.9644], ["O", 0.8298, 0.1516, 0.9634], ["Al", 0.9851, 0.6571, 0.7294], ["O", 0.67, 0.4604, 0.8478], ["Al", 0.4745, 0.3372, 0.6644], ["Pr", 0.3387, 0.9343, 0.8764], ["O", 0.8928, 0.7283, 0.8197], ["O", 0.8724, 0.7721, 0.8864], ["Al", 0.3567, 0.495, 0.8627], ["O", 0.914, 0.0348, 0.7393], ["O", 0.4901, 0.4927, 0.9612], ["O", 0.6253, 0.653, 0.6888], ["O", 0.4342, 0.8443, 0.8404], ["Al", 0.8311, 0.5026, 0.9498], ["Al", 0.6234, 0.9998, 0.788], ["Al", 0.7294, 0.9659, 0.7312], ["O", 0.2498, 0.4144, 0.7383], ["Al", 0.6608, 0.6582, 0.7263], ["O", 0.6508, 0.8615, 0.8034], ["Al", 0.8987, 0.942, 0.8757], ["Pr", 0.6074, 0.2815, 0.7434], ["O", 0.3584, 0.2207, 0.7564], ["Pr", 0.9363, 0.211, 0.8343], ["O", 0.145, 0.3081, 0.9601], ["O", 0.5242, 0.9533, 0.9062], ["O", 0.3304, 0.6537, 0.6417], ["O", 0.3205, 0.6625, 0.9611]]}, "definitions": "The barrier for holes is the channel's valence edge less the insulator's, and that for electrons is the insulator's conduction edge less the channel's. By our own rule, the glass's valence edge passes over one filled level for every 20 anions, which in oxides usually puts it 0.2 to 0.7 eV under the highest, and with nitrogen can put it further. Its conduction edge passes over up to as many empty levels that are spread over fewer than ten atoms.", "run_times": ["r²SCAN and HSE06 on the channel's crystal in our DFT code (8 atoms): 8 s on 16 vCPUs (Intel Xeon).", "melt, quench and vibrations of the glass with PET-MAD, 6 runs (105 atoms): 2,130 to 2,552 s each on 4 vCPUs (AMD EPYC).", "r²SCAN relaxation of the glass in our DFT code, 6 runs (105 atoms): 150 to 435 s each on 16 vCPUs (AMD EPYC, Intel Xeon).", "levels of the glass in our DFT code, once with HSE06 and twice with dielectric-dependent PBE0, 6 runs (105 atoms): 235 to 330 s each on 16 vCPUs (AMD EPYC).", "melt and quench of the insulator on the channel with PET-MAD, 10 runs (280 atoms): 670 to 3,869 s each on 16 vCPUs (AMD EPYC, Intel Xeon).", "r²SCAN relaxation of the stack in our DFT code, 10 runs (376 atoms): 255 to 521 s each on 16 vCPUs (AMD EPYC, Intel Xeon)."]}